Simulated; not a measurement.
{"formula": "SnGeS3", "space_group": "P2_1/c", "property": "surface energy and band edges", "of": {"face": "(0 1 0)", "termination": "S, with Sn at 0.76 Å beneath it as cut"}, "method": {"name": "r²SCAN+rVV10 on a slab, with HSE06 for the band edges that are marked so", "program": "dft", "known_error": "In our tests on ten faces, ionisation energies were on average 0.4 eV off in HSE06 and 0.8 in r²SCAN, and up to 1.1 and 1.7 too low (MgO), and seven faces' affinities 0.3 and 0.4 eV off on average, and up to 0.9 and 1.2; the surface energy is untested."}, "notes": ["Layers, chains or molecules can stay where the learned potential left them, with forces under the limit, so the outer atoms' moves are unsure.", "The cut parts a slightly buckled plane of atoms, and a face that ends in the whole plane can have very different values.", "The cut breaks 8.3 Sn–S (2.88 Å) bonds per nm², for the two new faces together.", "The slab is bare and stoichiometric. A learned potential (PET-OMat) chose its cut and starting positions, from which r²SCAN+rVV10 relaxed it, with its middle held. A reconstruction may have been missed.", "The values leave out spin–orbit coupling.", "The remaining notes are on the crystal's structure and ground state.", "The gap in r²SCAN+rVV10 is typically 20 to 30% too narrow, by our tests."], "caution": "The crystal's structure or ground state is in some doubt; see the notes after the results.", "values": {"surface_energy_J_per_m2": 0.27, "ionisation_energy_eV": 5.67, "electron_affinity_eV": 4.03, "ionisation_energy_hse06_eV": 5.89, "electron_affinity_hse06_eV": 3.72, "gap_at_face_eV": 1.64, "tensile_surface_stress_averaged_over_directions_N_per_m": 0.2, "outer_atoms_move_out_from_slab_middle_A": {"S": 0.04}}, "structure": {"cell": {"a": 7.312, "b": 10.14, "c": 6.849, "beta": 105.2}, "sites": [["Sn", "4e", 0.1234, 0.0802, 0.2743], ["Ge", "4e", 0.3177, 0.7093, 0.4966], ["S", "4e", 0.0529, 0.6769, 0.9196], ["S", "4e", 0.2225, 0.5054, 0.415], ["S", "4e", 0.4907, 0.2159, 0.6873]], "relaxed_in": "r²SCAN+rVV10", "starting_structure": "a measured one from the Crystallography Open Database", "slab": {"atoms": 60, "thickness_A": 30.4, "surface_cell": {"a": 6.85, "b": 7.31, "gamma": 105.2}}}, "ground_state": {"method": "r²SCAN+rVV10", "program": "dft", "energy_above_hull_meV_per_atom": 0, "magnetic_order": "none"}, "notes_on_the_results": {"notes": ["The remaining notes are on the crystal's structure and ground state.", "Learned potentials relaxed some other structures of this formula and put them higher, and DFT didn't calculate them, so one may still be lower."]}, "run_times": {"this_property": ["The learned potential PET-OMat, first guess at the structure, which DFT may not use (20 atoms): 9 s on 4 vCPUs (AMD EPYC).", "The learned potential PET-OMat, screening and relaxations of candidate slabs, 3 runs (at most 128 atoms): from 98 s (1 face) to 6.1 min (16 faces) on 16 vCPUs, summing to 10 min.", "r²SCAN+rVV10 relaxation in a fixed cell (40 atoms, 6 k-points, cell with vacuum, 7 steps): 73 s on 4 vCPUs (Intel Xeon 6975P-C).", "r²SCAN+rVV10 relaxation in a fixed cell (40 atoms, 6 k-points, cell with vacuum, 7 steps): 43 s on 16 vCPUs (AMD EPYC).", "r²SCAN+rVV10 single point, 4 runs: from 11 s (20 atoms, 24 k-points) to 60 s (40 atoms, 6 k-points, cell with vacuum) on 4 vCPUs, summing to 1.9 min.", "r²SCAN+rVV10 relaxation in a fixed cell, 6 runs (cell with vacuum): from 20 s (40 atoms, 9 k-points, 9 steps) to 50 s (60 atoms, 6 k-points, 8 steps) on 16 vCPUs (AMD EPYC), summing to 3.2 min.", "r²SCAN+rVV10 single point, 10 runs (cell with vacuum): from 8 s (40 atoms, 4 k-points) to 32 s (60 atoms, 6 k-points) on 16 vCPUs, summing to 2.6 min.", "r²SCAN+rVV10 single point (20 atoms, 3×3×3 k-mesh): 23 s on 4 vCPUs (Intel Xeon).", "r²SCAN+rVV10 single point with band energies, 4 runs (60 atoms, cell with vacuum): from 31 s (6 k-points, bands at 14 k-points) to 49 s (6 k-points, bands at 17 k-points) on 16 vCPUs (AMD EPYC), summing to 2.6 min.", "r²SCAN+rVV10 single point with band energies, 2 runs (20 atoms, bands at 1 k-point): 17 s (20 k-points) and 19 s (24 k-points) on 4 vCPUs (Intel Xeon).", "HSE06 single point with band energies (20 atoms, 24 k-points, bands at 2 k-points): 38 s on 32 vCPUs (Intel Xeon).", "HSE06 single point, 4 runs (40 atoms, cell with vacuum): from 25 s (2 k-points) to 3.4 min (4 k-points) on 16 vCPUs, summing to 5.4 min.", "Together these used 7.3 vCPU-hours.", "These runs were for 4 cuts of its faces together."]}}